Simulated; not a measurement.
{"formula": "GaAlAs2", "space_group": "P-4m2", "property": "a dopant's or impurity's charge states, levels and formation energy", "of": {"defect": "P on Ga's site"}, "series": ["Guests on Ga's site in GaAlAs2 (P-4m2)", "P on Ga's site in different crystals"], "results": {"r²SCAN": {"method": {"name": "r²SCAN supercell at one k-point, searched from several starting structures in PBEsol, corrected for its size, and set against HSE06's band edges, with the energies of the states that are stable or nearly so from a larger supercell of 96 atoms at four k-points", "program": "VASP 6.6.1 for the supercells and the alignment of the band edges, and our DFT code for the host's permittivities, gap in HSE06 and competing phases, with our own scripts for the search, the relaxations and the size correction", "known_error": "As it's run here, against 16 measured levels of s and p elements on a site (12 in Si or Ge), this method was 0.09 eV off on average, or 7% of the gap (34% at worst), where guessing mid-gap is 31% off. That passed our mark. It gave no value for 2 more. The tests of the method as it's run here weren't blind: the calculation, and our rules for which values count, were refined after results on those cases had been seen, though nothing was fitted to them. Formation energies were checked only for 8 interstitial 3d metals in Si, and were 0.43 eV (16%) from measured ones on average, and mostly too low.", "formation_energies": "They are VASP's, all lowered by 0.01 eV, which is our DFT code's difference from it on single points at a charge of +1, each with its own elements. That is because VASP's PAW files here are lighter."}, "values": {"host_band_gap_in_HSE06_eV": 1.85, "stable_charges": [2, 1, 0, -1], "transition_levels": [{"charges": "+2/+1", "above_valence_band_eV": 0.67, "below_conduction_band_eV": 1.18}, {"charges": "+1/0", "above_valence_band_eV": 1.11, "below_conduction_band_eV": 0.73}, {"charges": "0/-1", "above_valence_band_eV": 1.62, "below_conduction_band_eV": 0.22}], "formation_energy_with_fermi_level_at_valence_band_top_eV": {"+2": 0.47, "+1": 1.13, "0": 2.25, "-1": 3.87, "-2": 6.0}, "formation_energy_with_fermi_level_in_mid_gap_eV": 2.06, "growth_for_these_energies": {"favours_the_defect": "most", "chemical_potentials_from_elements_at_0_K_eV": {"P": -0.24, "Ga": -0.9}, "in_equilibrium_with": ["elemental As", "solid GaAs from the Materials Project", "solid AlAs from the Materials Project", "solid AlP from the Materials Project"]}, "unpaired_electrons": {"+2": 0, "+1": 1, "0": 0, "-1": 1}, "capture_of_a_carrier": {"charge_before": 0, "captures": "hole", "zero_phonon_line_eV": 1.11, "relaxation_energy_eV": null, "mean_phonon_energy_meV": null, "huang_rhys_factor": null, "classical_barrier_to_nonradiative_capture_eV": null, "emission_peak_if_radiative_eV": null, "emission_width_at_300_K_eV": null}}, "bader_charges": {"method": "Bader's partition of r²SCAN's density in our DFT code, on VASP's structures and spins, in units of e. They are usually much smaller than formal charges.", "by_the_cell's_charge": {"+2": {"guest": -0.1, "atom_that_it_replaces": 0.79, "nearest_neighbours": [{"element": "As", "count": 4, "mean_charge": -0.97, "in_the_perfect_crystal": -1.45}]}, "+1": {"guest": -0.01, "atom_that_it_replaces": 0.79, "nearest_neighbours": [{"element": "As", "count": 4, "mean_charge": -1.12, "in_the_perfect_crystal": -1.45}]}, "0": {"guest": -0.2, "atom_that_it_replaces": 0.79, "nearest_neighbours": [{"element": "As", "count": 3, "mean_charge": -1.09, "in_the_perfect_crystal": -1.45}]}, "−1": {"guest": -0.22, "atom_that_it_replaces": 0.79, "nearest_neighbours": [{"element": "As", "count": 3, "mean_charge": -1.23, "in_the_perfect_crystal": -1.45}]}}}, "second_code": {"method": "Our DFT code repeated the stable states in r²SCAN as single points on VASP's structures and spins, with its own PAW files and its own energies of the elements. It then searched each for a lower electronic state, with the spin free and the atoms held. The structures, the band edges, any change in a larger supercell and any hydrogen-like estimate are taken from the first calculation, so those aren't checked.", "levels_above_valence_band": {"(+2/+1)": {"VASP_eV": 0.67, "dft_eV": 0.68, "difference_as_percent_of_the_gap": 0.8}, "(+1/0)": {"VASP_eV": 1.11, "dft_eV": 1.11, "difference_as_percent_of_the_gap": -0.3}, "(0/−1)": {"VASP_eV": 1.62, "dft_eV": 1.64, "difference_as_percent_of_the_gap": 0.7}}, "formation_energy_from_the_elements_in_mid_gap": {"VASP_eV": 2.72, "dft_eV": 2.72, "difference_as_percent": -0.2}, "search_by_charge": {"+2": "It found no state more than 0.05 eV lower.", "+1": "It found no state more than 0.05 eV lower.", "0": "It found no state more than 0.05 eV lower.", "−1": "It found no state more than 0.05 eV lower."}}, "g0w0": {"method": "Our DFT code ran G₀W₀ from r²SCAN, without spin–orbit coupling, on the host's own cell, with a k-mesh of 4×4×3, and on the defect's closed shells, with the supercell's 48 sites and one k-point. A closed shell's quasiparticle gives the level with the atoms held, and our own code corrects that for the cell's size, taking its charge as a point. VASP's energy of the relaxation that follows is added where an electron leaves, and subtracted where one arrives. A level that takes several electrons at once is the mean of its steps. These levels weren't converged in the cell's size or checked against measurements, and a d or f level can depend strongly on the functional from which G₀W₀ starts.", "host's_gap_eV": 2.04, "levels": {"(+2/+1)": {"r²SCAN's_level_as_percent_of_HSE06's_gap": 36, "G₀W₀'s_level_above_its_valence_band_eV": 0.79, "as_percent_of_its_gap": 39, "steps": [{"from_charge": 2, "to_charge": 1, "G₀W₀'s_level_with_the_atoms_held_eV": 0.98, "r²SCAN's_relaxation_energy_eV": 0.22, "change_in_a_larger_supercell_eV": 0.03}]}, "(+1/0)": {"r²SCAN's_level_as_percent_of_HSE06's_gap": 60, "G₀W₀'s_level_above_its_valence_band_eV": 1.12, "as_percent_of_its_gap": 55, "steps": [{"from_charge": 0, "to_charge": 1, "G₀W₀'s_level_with_the_atoms_held_eV": 0.1, "r²SCAN's_relaxation_energy_eV": 0.97, "change_in_a_larger_supercell_eV": 0.05, "doubt": "With the atoms held in the first supercell, the carrier may be mixed with its band, so this relaxation energy isn't settled, and the level is less sure."}]}, "(0/−1)": {"r²SCAN's_level_as_percent_of_HSE06's_gap": 88, "G₀W₀'s_level_above_its_valence_band_eV": 1.79, "as_percent_of_its_gap": 88, "steps": [{"from_charge": 0, "to_charge": -1, "G₀W₀'s_level_with_the_atoms_held_eV": 2.19, "r²SCAN's_relaxation_energy_eV": 0.32, "further_fall_to_the_orientation_as_found_eV": 0.07, "note": "That relaxation is to the final state as relaxed again from its copy nearest the initial structure. The further fall is probably an artefact of this supercell and its k-point. It enters the level as a relaxation does, since the larger supercell's change counts from the orientation as found.", "change_in_a_larger_supercell_eV": -0.01}]}}}}, "HSE06": {"method": {"name": "HSE06 supercell at one k-point, with the atoms relaxed from where r²SCAN left them after a search in PBEsol, and corrected for its size, with r²SCAN's changes of energy in a larger supercell of 96 atoms at four k-points", "program": "Our DFT code, after the semilocal runs in VASP 6.6.1, with our own scripts for the search, the relaxations and the size correction", "known_error": "As it's run here, against 18 measured levels of s and p elements on a site (13 in Si or Ge), this method was 0.08 eV off on average, or 9% of the gap (36% at worst), and mostly too high, where guessing mid-gap is 32% off. That passed our mark. The tests of the method as it's run here weren't blind: the calculation, and our rules for which values count, were refined after results on those cases had been seen, though nothing was fitted to them."}, "values": {"host_band_gap_eV": 1.85, "stable_charges": [2, 1, 0, -1], "transition_levels": [{"charges": "+2/+1", "above_valence_band_eV": 0.78, "below_conduction_band_eV": 1.07}, {"charges": "+1/0", "above_valence_band_eV": 1.07, "below_conduction_band_eV": 0.78}, {"charges": "0/-1", "above_valence_band_eV": 1.72, "below_conduction_band_eV": 0.13}], "capture_of_a_carrier": {"check_of_the_relaxation_energy": {"method": "r²SCAN in VASP, on its own structures, corrected for each cell's size", "in_the_first_supercell_at_one_k_point_eV": 0.22, "in_96_atoms_with_four_k_points_eV": 0.19}, "charge_before": 2, "captures": "electron", "zero_phonon_line_eV": 1.07, "relaxation_energy_eV": 0.2, "mean_phonon_energy_meV": 29, "huang_rhys_factor": 7.0, "classical_barrier_to_nonradiative_capture_eV": 0.92, "emission_peak_if_radiative_eV": 0.86, "emission_width_at_300_K_eV": 0.25}}}, "DD-RSH-CAM": {"method": {"name": "DD-RSH-CAM supercell at one k-point, with the atoms relaxed from where r²SCAN left them after a search in PBEsol, and corrected for its size, with r²SCAN's changes of energy in a larger supercell of 96 atoms at four k-points", "program": "Our DFT code, after the semilocal runs in VASP 6.6.1, with our own scripts for the search, the relaxations and the size correction", "known_error": "As it's run here, against 16 measured levels of s and p elements on a site (13 in Si or Ge), this method was 0.10 eV off on average, or 10% of the gap (42% at worst), and mostly too high, where guessing mid-gap is 31% off. That passed our mark. It gave no value for 2 more. The tests of the method as it's run here weren't blind: the calculation, and our rules for which values count, were refined after results on those cases had been seen, though nothing was fitted to them."}, "values": {"host_band_gap_eV": 2.01, "stable_charges": [2, 1, 0, -1], "transition_levels": [{"charges": "+2/+1", "above_valence_band_eV": 0.82, "below_conduction_band_eV": 1.2}, {"charges": "+1/0", "above_valence_band_eV": 1.14, "below_conduction_band_eV": 0.87}, {"charges": "0/-1", "above_valence_band_eV": 1.78, "below_conduction_band_eV": 0.23}], "capture_of_a_carrier": {"charge_before": 0, "captures": "hole", "zero_phonon_line_eV": 1.14, "relaxation_energy_eV": null, "mean_phonon_energy_meV": null, "huang_rhys_factor": null, "classical_barrier_to_nonradiative_capture_eV": null, "emission_peak_if_radiative_eV": null, "emission_width_at_300_K_eV": null}}}}, "agreement": "The functionals r²SCAN, HSE06 and DD-RSH-CAM agree that this defect can turn positive (a donor level) or negative (an acceptor level), and that it is stable at a charge of +2, +1, 0 and −1. A level counts here however deep it is, and needn't dope the crystal. Of the levels that can be compared, (+2/+1) differs most: r²SCAN, HSE06 and DD-RSH-CAM put it 36%, 42% and 41% of the way up their gaps, and differ by 6% of the gap. These results aren't independent: the hybrids start from r²SCAN's structures and spins, or from each other's, and try no other charge, and r²SCAN takes HSE06's band edges.", "formation_energy_from_the_elements_in_mid_gap": {"about": "The guest comes from its element at 0 K, and any atom that it replaces returns to its own, so no compound limits their chemical potentials. The Fermi level is in the middle of HSE06's gap, and each method has its own lowest charge there. The elements have r²SCAN's structures and magnetic orders in each method, but for weak moments and moves worth under 0.05 eV, and any change that r²SCAN found in a larger supercell is added in each. Unless it's noted otherwise, the r²SCAN and rev-vdW-DF2 values are VASP's, shifted by our DFT code's difference from it on single points in r²SCAN. The HSE06 value comes from the same code and supercells as its levels, with no dispersion forces. The rev-vdW-DF2 value comes from single points in VASP on r²SCAN's structures and spins, at each charge within 0.5 eV of the lowest in r²SCAN. HSE06's and rev-vdW-DF2's formation energies haven't been checked against measurements.", "r²SCAN": {"program": "VASP, shifted towards our DFT code", "charge": 1, "energy_eV": 2.72}, "HSE06": {"program": "our DFT code", "charge": 1, "energy_eV": 2.75, "by_charge_with_fermi_level_at_valence_band_top_eV": {"+2": 1.05, "+1": 1.83, "0": 2.89, "−1": 4.61}}, "rev-vdW-DF2": {"program": "VASP, shifted towards our DFT code", "charge": 1, "energy_eV": 2.34}, "agreement": {"on_the_sign": "they agree", "spread_eV": 0.41, "spread_as_percent_of_the_mean_size": 16}}, "explaining_quantities": {"about": "These are for the first supercell, and the charges that came out stable, except those whose energy is only an estimate. Each functional relaxes from the last one's structure, and stops once it's predicted to gain under 8 meV more (16 in r²SCAN, after its first step), so distances may be a few hundredths of an Å off its own minimum, or still the last one's. One k-point can split bonds that should be equal, by as much as 6% for a soft centre in a narrow gap, and so a splitting of that size doesn't show a real distortion. A guest's move off its site may be false too. Orbitals are Kohn–Sham ones at the supercell's one k-point, which misses the band edges, and count from that functional's own valence-band top with no correction for the cell's charge, so they aren't transition levels. The nearest atoms needn't all be bonded.", "host_band_edges_on_r²SCAN's_structure_with_the_mean_potentials_aligned": {"r²SCAN": {"valence_band_top_eV": 0.0, "conduction_band_bottom_eV": 1.45}, "HSE06": {"valence_band_top_eV": -0.2, "conduction_band_bottom_eV": 1.65}}, "host_static_permittivity_in_r²SCAN_principal_values": [11.8, 11.8, 11.8], "r²SCAN": {"moments_and_shares": "within VASP's atomic spheres", "nearest_atoms_of_the_replaced_atom_Å": {"As": [2.46, 2.46, 2.46, 2.46]}, "by_charge": {"+2": {"no_atom_moved_in_this_functional": true, "nearest_atoms_Å": {"As": [2.38, 2.38, 2.38, 2.39]}, "guest_off_its_site_Å": 0.01, "largest_move_of_a_host_atom_Å": 0.09, "the_cell's_moment_μB": 0, "highest_filled_orbital": {"eV": -0.27, "percent_on_the_guest": 0}, "lowest_empty_orbital": {"eV": 0.97, "percent_on_the_guest": 21}}, "+1": {"no_atom_moved_in_this_functional": true, "nearest_atoms_Å": {"As": [2.43, 2.44, 2.46, 2.46]}, "guest_off_its_site_Å": 0.02, "largest_move_of_a_host_atom_Å": 0.06, "the_cell's_moment_μB": 1, "moment_on_the_guest_μB": 0.1, "highest_filled_orbital": {"eV": 0.73, "percent_on_the_guest": 20}, "lowest_empty_orbital": {"eV": 1.1, "percent_on_the_guest": 20}}, "0": {"nearest_atoms_Å": {"As": [2.35, 2.36, 2.37], "Al": [2.97]}, "guest_off_its_site_Å": 1.36, "largest_move_of_a_host_atom_Å": 0.16, "the_cell's_moment_μB": 0, "highest_filled_orbital": {"eV": 0.09, "percent_on_the_guest": 2}, "lowest_empty_orbital": {"eV": 1.64, "percent_on_the_guest": 27}}, "-1": {"nearest_atoms_Å": {"As": [2.38, 2.42, 2.43], "Al": [3.06]}, "guest_off_its_site_Å": 1.16, "largest_move_of_a_host_atom_Å": 0.18, "the_cell's_moment_μB": 1, "moment_on_the_guest_μB": 0.19, "highest_filled_orbital": {"eV": 1.11, "percent_on_the_guest": 28}, "lowest_empty_orbital": {"eV": 1.76, "percent_on_the_guest": 28}}}}, "HSE06": {"moments_and_shares": "Hirshfeld's and Voronoi's, in our DFT code", "nearest_atoms_of_the_replaced_atom_Å": {"As": [2.46, 2.46, 2.46, 2.46]}, "by_charge": {"+2": {"nearest_atoms_Å": {"As": [2.37, 2.37, 2.38, 2.38]}, "guest_off_its_site_Å": 0.01, "largest_move_of_a_host_atom_Å": 0.09, "the_cell's_moment_μB": 0, "highest_filled_orbital": {"eV": -0.3, "percent_on_the_guest": 1}, "lowest_empty_orbital": {"eV": 1.44, "percent_on_the_guest": 13}}, "+1": {"no_atom_moved_in_this_functional": true, "nearest_atoms_Å": {"As": [2.43, 2.44, 2.46, 2.46]}, "guest_off_its_site_Å": 0.02, "largest_move_of_a_host_atom_Å": 0.06, "the_cell's_moment_μB": 1, "moment_on_the_guest_μB": 0.11, "highest_filled_orbital": {"eV": 0.84, "percent_on_the_guest": 13}, "lowest_empty_orbital": {"eV": 1.5, "percent_on_the_guest": 12}}, "0": {"nearest_atoms_Å": {"As": [2.34, 2.34, 2.36], "Al": [2.99]}, "guest_off_its_site_Å": 1.35, "largest_move_of_a_host_atom_Å": 0.22, "the_cell's_moment_μB": 0, "highest_filled_orbital": {"eV": -0.03, "percent_on_the_guest": 2}, "lowest_empty_orbital": {"eV": 2.09, "percent_on_the_guest": 18}}, "-1": {"nearest_atoms_Å": {"As": [2.37, 2.41, 2.43], "Al": [3.07]}, "guest_off_its_site_Å": 1.16, "largest_move_of_a_host_atom_Å": 0.24, "the_cell's_moment_μB": 1, "moment_on_the_guest_μB": 0.27, "highest_filled_orbital": {"eV": 1.19, "percent_on_the_guest": 22}, "lowest_empty_orbital": {"eV": 2.09, "percent_on_the_guest": 21}}}}, "DD-RSH-CAM": {"moments_and_shares": "Hirshfeld's and Voronoi's, in our DFT code", "nearest_atoms_of_the_replaced_atom_Å": {"As": [2.46, 2.46, 2.47, 2.47]}, "by_charge": {"+2": {"nearest_atoms_Å": {"As": [2.36, 2.37, 2.37, 2.37]}, "guest_off_its_site_Å": 0.01, "largest_move_of_a_host_atom_Å": 0.1, "the_cell's_moment_μB": 0, "highest_filled_orbital": {"eV": -0.3, "percent_on_the_guest": 1}, "lowest_empty_orbital": {"eV": 1.51, "percent_on_the_guest": 12}}, "+1": {"nearest_atoms_Å": {"As": [2.41, 2.43, 2.45, 2.46]}, "guest_off_its_site_Å": 0.01, "largest_move_of_a_host_atom_Å": 0.06, "the_cell's_moment_μB": 1, "moment_on_the_guest_μB": 0.11, "highest_filled_orbital": {"eV": 0.84, "percent_on_the_guest": 13}, "lowest_empty_orbital": {"eV": 1.59, "percent_on_the_guest": 12}}, "0": {"nearest_atoms_Å": {"As": [2.34, 2.34, 2.36], "Al": [2.98]}, "guest_off_its_site_Å": 1.36, "largest_move_of_a_host_atom_Å": 0.25, "the_cell's_moment_μB": 0, "highest_filled_orbital": {"eV": -0.02, "percent_on_the_guest": 2}, "lowest_empty_orbital": {"eV": 2.18, "percent_on_the_guest": 18}}, "-1": {"nearest_atoms_Å": {"As": [2.37, 2.4, 2.42], "Al": [3.07]}, "guest_off_its_site_Å": 1.16, "largest_move_of_a_host_atom_Å": 0.27, "the_cell's_moment_μB": 1, "moment_on_the_guest_μB": 0.26, "highest_filled_orbital": {"eV": 1.2, "percent_on_the_guest": 21}, "lowest_empty_orbital": {"eV": 2.18, "percent_on_the_guest": 20}}}}}, "structure": {"host": {"relaxed_in": "r²SCAN", "relaxed_by": "our DFT code", "cell": {"a": 4.014, "c": 5.669}, "sites": [["Ga", "1a", 0, 0, 0], ["Al", "1c", 0.5, 0.5, 0.5], ["As", "2g", 0, 0.5, 0.2507]], "starting_structure": "an ordered model of a disordered alloy, made by putting other elements into a structure from the Materials Project or the Crystallography Open Database and relaxing it with the learned potential PET-OMat"}, "defect_in_r²SCAN": {"supercell_vectors_Å": [[-4.014, -8.028, -5.669], [4.014, -8.028, 5.669], [-8.028, 4.014, 5.669]], "the_16_nearest_atoms_from_the_guest_by_charge_Å": {"+2": [["As", 0.0, 1.94, 1.37], ["As", 1.95, 0.0, -1.37], ["As", 0.0, -1.95, 1.37], ["As", -1.96, 0.01, -1.36], ["Al", 1.96, -2.04, -2.82], ["Al", -1.95, -2.04, -2.83], ["Al", 2.06, 1.94, 2.84], ["Al", -1.95, 2.06, -2.83], ["Al", 1.97, 2.05, -2.83], ["Al", -2.04, -1.96, 2.84], ["Al", 2.05, -1.96, 2.84], ["Al", -2.05, 1.96, 2.85], ["Ga", -4.03, 0.01, 0.09], ["Ga", 4.04, -0.02, 0.05], ["Ga", 0.03, 4.05, -0.05], ["Ga", 0.0, -4.05, -0.05]], "+1": [["As", -1.98, 0.0, -1.41], ["As", 1.97, -0.01, -1.44], ["As", -0.03, 2.04, 1.37], ["As", -0.02, -2.05, 1.37], ["Al", 2.0, 1.98, 2.81], ["Al", 2.01, -1.99, 2.81], ["Ga", 4.0, -0.01, 0.02], ["Al", -2.04, -2.0, 2.82], ["Al", -2.04, 2.0, 2.82], ["Al", 1.96, -2.04, -2.85], ["Al", -1.97, 2.04, -2.85], ["Al", -1.98, -2.03, -2.85], ["Al", 1.97, 2.03, -2.86], ["Ga", -4.02, 0.0, 0.04], ["Ga", 0.0, 4.06, -0.05], ["Ga", -0.02, -4.07, -0.05]], "0": [["As", -1.99, 1.09, -0.62], ["As", 2.0, 1.08, -0.62], ["As", 0.0, -0.98, 2.16], ["Al", -1.96, -0.94, -2.03], ["Al", 2.01, -0.94, -2.05], ["Ga", -0.01, -3.06, 0.81], ["As", 0.03, -0.9, -3.49], ["As", 2.01, -2.94, -0.61], ["As", -2.02, -2.95, -0.6], ["As", -0.02, 2.96, 2.14], ["Al", -1.95, 3.14, -2.02], ["Al", 1.98, 3.14, -2.02], ["Al", -2.03, -0.86, 3.62], ["Ga", -4.0, 1.09, 0.88], ["Al", 2.03, -0.88, 3.63], ["Ga", 4.01, 1.11, 0.88]], "-1": [["As", -1.16, 0.0, -2.07], ["As", 0.86, -2.16, 0.68], ["As", 0.87, 2.17, 0.68], ["Al", -1.13, 1.97, 2.06], ["Al", -1.13, -2.01, 2.07], ["Ga", -3.22, -0.01, -0.73], ["As", 2.74, -0.01, -2.07], ["As", -1.12, -0.02, 3.51], ["As", -3.15, 2.0, 0.67], ["As", -3.15, -2.04, 0.66], ["Al", 2.89, 2.0, 2.07], ["Al", 2.9, -2.0, 2.06], ["Al", -1.06, 2.01, -3.52], ["Al", -1.07, -2.02, -3.52], ["Ga", 0.92, 4.11, -0.77], ["Ga", 0.92, -4.11, -0.78]]}}}, "notes": {"on all the methods": ["Charges from +2 to −2 were calculated, in a supercell of 48 atoms whose images lie 10.6 Å apart. There, at one mean-value k-point, away from Γ, VASP relaxed 74 defect structures with PBEsol, and then, with r²SCAN, the best at each charge that the defect held. A relaxation stops, often at its first step in the second functional, once it is predicted to gain under 4 meV more in the first or 8 meV in the second (16 after its first step), and that gain is counted. One that runs out of steps may have up to 50 meV left. The size correction (after Kumagai and Oba) uses a static permittivity of 11.8. Of the structures in PBEsol, 44 began from random distortions, at charges of +2, +1, 0, −1 and −2. Where PBEsol left other forms near the best there, the lowest few were relaxed in r²SCAN too. Last, four in PBEsol began from the best structure of a nearby charge. That stage, with its finds carried to nearby charges, lowered the first supercell's own state by 0.08 eV at −1 and 0.09 eV at −2. Since the first supercell's size can decide between close structures, one more of them, at a charge of 0, was relaxed in r²SCAN in a larger one too. No clearly lower state came of that.", "Only the nearest neighbours are listed, so longer bonds may be left out.", "Every value leaves out spin–orbit coupling, which in r²SCAN narrows the host's gap by 0.10 eV (7%).", "The host was relaxed with its symmetry kept. On a coarser k-mesh that both codes took, VASP's gap with the supercell's PAW files differs from our DFT code's in HSE06 by −0.003 eV (−0.2%), and in DD-RSH-CAM by −0.003 eV (−0.2%).", "DD-RSH-CAM's share of exact exchange comes from the electronic permittivity in r²SCAN, and wasn't made self-consistent. Fitted to the screening in the random-phase approximation on r²SCAN's bands, its inverse range is 1.20 Å⁻¹.", "The search can still miss a lower structure. In 91 settled defects of a random sample, twelve further random starting structures at each charge that they held lowered the least energy at some Fermi level by over 0.1 eV in 11, in r²SCAN's first supercell. The median of those falls was 0.4 eV (17% of the gap), and the largest 1.9 eV. Counting unstable charges too, 27 of 424 states fell by over 0.1 eV. This record's values include no such further random structures.", "At a charge of −1 and −2, the stage with random starts replaced the search's earlier state, for a gain of under 0.5 eV. That earlier state didn't go on to any larger supercell or hybrid, where it could be the lower. ", "To scale any error here, 0.1 eV is 5.4% of this crystal's gap in HSE06. The tests and other runs of ours that the methods' notes cite mostly used earlier builds of the programs."], "on r²SCAN": ["Aligned by the mean electrostatic potential, HSE06's valence-band top lies 0.20 eV below r²SCAN's, and its conduction-band bottom 0.19 eV above r²SCAN's, whose gap is 1.45 eV with the supercell's settings. Unless it is said below, a deep level stays put while those edges move, so its depth changes by that edge's shift.", "With r²SCAN, VASP also relaxed the states that are stable or nearly so in a larger supercell, of 96 atoms whose images lie 13.9 Å apart, and corrected them likewise. That changed their energies by −0.03 eV at +2, 0.00 eV at +1, +0.04 eV at 0 and +0.04 eV at −1. In that cell they and the perfect crystal were last relaxed with four k-points in place of one, which by itself changed their energies by up to 0.05 eV. One more state was run in that cell, but at a charge of −2, a carrier that was held in the first cell didn't stay localised there by our test, which can be too strict, so its energy is less sure. The results include those changes, while the structures and the relaxation that follows a capture are the first cell's. Any other charge takes the change of the nearest one that was repeated. Counting from the valence-band top, the first cell alone gave (+2/+1) at 0.64 eV; (+1/0) at 1.07 eV; (0/−1) at 1.63 eV.", "At a charge of +2, it has 4 As at 2.38 Å, where Ga had 4 As at 2.46 Å. At a charge of +1, with one unpaired electron and 76% of the atoms' spin on one P and four As, it has 4 As at 2.43 to 2.46 Å, where Ga had 4 As at 2.46 Å. At a charge of 0, it has 3 As at 2.36 Å, where Ga had 4 As at 2.46 Å (of which 1 As is now 3.65 Å away), and lies 1.4 Å off the site. At a charge of −1, with one unpaired electron and 69% of the atoms' spin on one P and two As, it has 3 As at 2.38 to 2.43 Å, where Ga had 4 As at 2.46 Å (of which 1 As is now 3.43 Å away), and lies 1.2 Å off the site.", "These energies put the crystal 4 meV per atom above its competing phases of other formulas, which is within the functional's error, so it is taken as level with them, which narrows the chemical potentials' range or fixes them.", "At a charge of 0 the defect can capture a hole from the valence-band top, which frees 1.11 eV. The atoms then move, by 8.1 amu^½ Å in mass-weighted distance. Any error in HSE06's gap passes into these energies. With the atoms held, the captured hole's level lies near its band as the supercell's own run has that, which needn't be at the edge from which these energies count. So it may be mixed with that band's states, which would weaken the forces, and the relaxation energy, the phonons' energy, the Huang–Rhys factor, the barrier and any emission aren't settled. In our tests of an earlier version of this method in GaN, emission peaks were 0.15 to 0.9 eV too low, or 4 to 26% of its gap. This capture's relaxation rests on one k-point in the first supercell, and has no usable check on more. ", "The chemical potentials rest on energies at 0 K in r²SCAN, by our DFT code, of the elements, the host and any competing phases, each relaxed within its symmetry and searched for lower magnetic states in small cells. Those phases were picked from lists of known and predicted crystals by earlier calculations and learned potentials' estimates, so one may have been missed. Unmeasured cells that seem to be only the host with a little of the guest weren't counted."], "on HSE06": ["Our DFT code then relaxed the perfect cell and six of the defect's structures in HSE06, on the same lattice. The perfect cell's atoms hardly moved. The valence-band top and the gap of 1.85 eV are HSE06's by our DFT code for the crystal's own cell, whose atoms were relaxed likewise, but on a k-mesh and with its symmetry kept. That hardly changed the gap.", "At each structure's end our DFT code searched for a lower electronic state, with the net spin free. The atoms were held in that search, so it can miss a state that is lower only once they have moved. For the states that count it found none more than 0.03 eV lower.", "With r²SCAN, VASP also relaxed the states that are stable or nearly so in a larger supercell, of 96 atoms whose images lie 13.9 Å apart, and corrected them likewise. That changed their energies by −0.03 eV at +2, 0.00 eV at +1, +0.04 eV at 0 and +0.04 eV at −1. In that cell they and the perfect crystal were last relaxed with four k-points in place of one, which by itself changed their energies by up to 0.05 eV. One more state was run in that cell, but at a charge of −2, a carrier that was held in the first cell didn't stay localised there by our test, which can be too strict, so its energy is less sure. HSE06 wasn't run in that cell, and its energies at those charges are given the same changes. Any other charge takes the change of the nearest one that was repeated.", "As the Fermi level rises through the gap, the defect's charge goes from +2 to +1, then 0, then −1. (+2/+1) lies 0.78 eV above the valence-band top and 1.07 eV below the conduction-band bottom. (+1/0) lies 1.07 eV above the valence-band top and 0.78 eV below the conduction-band bottom. (0/−1) lies 1.72 eV above the valence-band top and 0.13 eV below the conduction-band bottom.", "Counting from the valence-band top, the study from r²SCAN's energies, in the same gap, has (+2/+1) at 0.67 eV; (+1/0) at 1.11 eV; (0/−1) at 1.62 eV.", "At a charge of +2, it has 4 As at 2.38 Å, where Ga had 4 As at 2.46 Å. At a charge of +1, with one unpaired electron and 63% of the atoms' spin on four As and one P, it has 4 As at 2.43 to 2.46 Å, where Ga had 4 As at 2.46 Å. At a charge of 0, it has 3 As at 2.35 Å, where Ga had 4 As at 2.46 Å (of which 1 As is now 3.59 Å away), and lies 1.4 Å off the site. At a charge of −1, with one unpaired electron and 57% of the atoms' spin on one P and two As, it has 3 As at 2.37 to 2.43 Å, where Ga had 4 As at 2.46 Å (of which 1 As is now 3.38 Å away), and lies 1.2 Å off the site.", "The defect's own relaxation in HSE06 gained 0.01 eV at +2, 0.00 eV at +1, 0.02 eV at 0, 0.01 eV at −1 and 0.01 eV at −2.", "At a charge of +2 the defect can capture an electron from the conduction-band bottom, which frees 1.07 eV. The atoms then move, by 1.8 amu^½ Å in mass-weighted distance, and give 0.20 eV to phonons, so the emission peaks at 0.86 eV. Of that relaxation, 0.03 eV is the correction for the cell's size, mostly for the ions' polarisation beyond it. The motion and its forces are only those within the cell. By the forces that set off that motion, the phonons' mean energy is 29 meV, and so the Huang–Rhys factor is 7.0. That makes the band 0.18 eV wide at half its height in the cold, and 0.25 eV at 300 K. The two states' parabolas cross 0.92 eV up, which is the classical barrier to capture without light. Any error in HSE06's gap passes into these energies. Stiff modes rule the phonons' mean energy, so the Huang–Rhys factor is a lower bound. This hybrid's light, as it's calculated here, wasn't checked against measurement."], "on DD-RSH-CAM": ["Our DFT code then relaxed the perfect cell and six of the defect's structures in DD-RSH-CAM, on the same lattice. The perfect cell's atoms moved by up to 0.01 Å, which gained 0.01 eV, and the defect's structures were given the same moves beforehand. The valence-band top and the gap of 2.01 eV are DD-RSH-CAM's by our DFT code for the crystal's own cell, whose atoms were relaxed likewise, but on a k-mesh and with its symmetry kept. That narrowed the gap by 0.01 eV. DD-RSH-CAM's share of exact exchange falls from 100% at short range to 10% at long range, which is the inverse of the crystal's electronic permittivity, and is half way between at 0.4 Å.", "At each structure's end our DFT code searched for a lower electronic state, with the net spin free. The atoms were held in that search, so it can miss a state that is lower only once they have moved. For the states that count it found none more than 0.03 eV lower.", "With r²SCAN, VASP also relaxed the states that are stable or nearly so in a larger supercell, of 96 atoms whose images lie 13.9 Å apart, and corrected them likewise. That changed their energies by −0.03 eV at +2, 0.00 eV at +1, +0.04 eV at 0 and +0.04 eV at −1. In that cell they and the perfect crystal were last relaxed with four k-points in place of one, which by itself changed their energies by up to 0.05 eV. One more state was run in that cell, but at a charge of −2, a carrier that was held in the first cell didn't stay localised there by our test, which can be too strict, so its energy is less sure. DD-RSH-CAM wasn't run in that cell, and its energies at those charges are given the same changes. Any other charge takes the change of the nearest one that was repeated.", "As the Fermi level rises through the gap, the defect's charge goes from +2 to +1, then 0, then −1. (+2/+1) lies 0.82 eV above the valence-band top and 1.20 eV below the conduction-band bottom. (+1/0) lies 1.14 eV above the valence-band top and 0.87 eV below the conduction-band bottom. (0/−1) lies 1.78 eV above the valence-band top and 0.23 eV below the conduction-band bottom.", "Counting from the valence-band top, the study from r²SCAN's energies, in HSE06's gap of 1.8 eV, has (+2/+1) at 0.67 eV; (+1/0) at 1.11 eV; (0/−1) at 1.62 eV. That puts (+2/+1) 1.18 eV, (+1/0) 0.73 eV and (0/−1) 0.22 eV below HSE06's conduction-band bottom.", "At a charge of +2, it has 4 As at 2.37 Å, where Ga had 4 As at 2.46 Å. At a charge of +1, with one unpaired electron and 62% of the atoms' spin on four As and one P, it has 4 As at 2.41 to 2.46 Å, where Ga had 4 As at 2.46 Å. At a charge of 0, it has 3 As at 2.34 Å, where Ga had 4 As at 2.46 Å (of which 1 As is now 3.58 Å away), and lies 1.4 Å off the site. At a charge of −1, with one unpaired electron and 56% of the atoms' spin on one P and two As, it has 3 As at 2.37 to 2.42 Å, where Ga had 4 As at 2.46 Å (of which 1 As is now 3.36 Å away), and lies 1.2 Å off the site.", "The defect's own relaxation in DD-RSH-CAM gained 0.01 eV at +2, 0.00 eV at +1, 0.03 eV at 0, 0.03 eV at −1 and 0.02 eV at −2.", "At a charge of 0 the defect can capture a hole from the valence-band top, which frees 1.14 eV. The atoms then move, by 8.3 amu^½ Å in mass-weighted distance. Any error in DD-RSH-CAM's gap passes into these energies. With the atoms held, the captured hole's level lies near its band as the supercell's own run has that, which needn't be at the edge from which these energies count. So it may be mixed with that band's states, which would weaken the forces, and the relaxation energy, the phonons' energy, the Huang–Rhys factor, the barrier and any emission aren't settled. This hybrid's light, as it's calculated here, wasn't checked against measurement. This capture's relaxation rests on one k-point in the first supercell, and has no usable check on more. "]}, "run_times": ["HSE06 single point, with a search for lower states, in our DFT code, 2 runs (48 atoms): 100 to 208 s each on 8 vCPUs (AMD EPYC, Intel Xeon).", "HSE06 relaxation, with a search for lower states, in our DFT code, 7 runs (48 atoms): 65 to 838 s each on 8 vCPUs (AMD EPYC, Intel Xeon).", "HSE06 band edges of the host in our DFT code (4 atoms): 5 s on 16 vCPUs (AMD EPYC).", "HSE06 relaxation of the host's own cell in our DFT code (4 atoms): 9 s on 8 vCPUs (AMD EPYC).", "HSE06 band edges of the host in our DFT code (4 atoms): 15 s on 8 vCPUs (Intel Xeon).", "DD-RSH-CAM single point, with a search for lower states, in our DFT code, 2 runs (48 atoms): 183 to 330 s each on 8 vCPUs (AMD EPYC, Intel Xeon).", "DD-RSH-CAM relaxation, with a search for lower states, in our DFT code, 7 runs (48 atoms): 120 to 2,315 s each on 8 vCPUs (AMD EPYC, Intel Xeon).", "DD-RSH-CAM band edges of the host in our DFT code (4 atoms): 6 s on 16 vCPUs (AMD EPYC).", "DD-RSH-CAM relaxation of the host's own cell in our DFT code (4 atoms): 11 s on 8 vCPUs (AMD EPYC).", "DD-RSH-CAM band edges of the host in our DFT code (4 atoms): 22 s on 8 vCPUs (Intel Xeon).", "HSE06 single point of a reference in our DFT code, 2 runs (4 atoms): 9 to 23 s each on 8 vCPUs (AMD EPYC).", "r²SCAN single point, with a search for lower states, in our DFT code, 5 runs (48 atoms): 27 to 287 s each on 8 vCPUs (AMD EPYC, Intel Xeon).", "r²SCAN single point of a reference in our DFT code, 2 runs (4 atoms): 3 to 4 s each on 8 vCPUs (AMD EPYC).", "G₀W₀ of the host in our DFT code (4 atoms): 7 s on 16 vCPUs (AMD EPYC).", "G₀W₀ of a doped supercell in our DFT code, 2 runs (48 atoms): 46 s each on 16 vCPUs (AMD EPYC)."]}